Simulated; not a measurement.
{"capacitor": "A film of wurtzite ZnO (0001), 8 cation planes thick, at the polar bulk's lattice, between O-ended IrO₂(101) electrodes", "model": "It's a periodic stack at 0 K, which starts as one domain with abrupt, coherent interfaces, though the search may move their outermost anions. One slab of the electrode joins the film's top to the next image's bottom, which shorts the capacitor. The cell's area is 72.2 Å², each plane has 8 of the film's cations, and the electrodes are strained onto it. Unless a change is named, the film starts stoichiometric, in whole bilayers. Polarisation is counted from the flat, layered form's, so it points to the metal-polar face.", "method": "Plane-wave PAW DFT in VASP 6.6.1 at 520 eV, with 2 irreducible k-points, Gaussian smearing of 0.15 eV and no spin. For each face the learned potential PET-MAD proposed structures, from a basin-hopping search of the registry and the outermost atoms' places, at one orientation of the electrode. Where it found several low ones, they were ranked by three DFT steps each, in a film of 6 cation planes whose middle was held as in the bulk. The whole stack's atoms and its third cell vector were then relaxed in r²SCAN+rVV10, with PET-MAD proposing the steps. Every other method is a single point on that structure. A barrier is the distance from the Fermi level to the film's band edge, extrapolated to its outermost cations along the straight line of the electrostatic potential at its middle's atoms, whose slope is the field. In a polar (001) fluorite that line is fitted with a tail from each face, which falls to 31% a plane, so its field is the one that the middle would have without the faces' distortions. r²SCAN+rVV10's edges are those of a crystal that repeats the film's middle, on a Γ-centred mesh and without spin–orbit coupling. Each other method's edges are those, moved by its difference from r²SCAN+rVV10 in the bulk. r²SCAN+rVV10, PBEsol, LDA and RPBE, whose gaps are too small, are each self-consistent in the whole stack. The values with HSE06's edges keep r²SCAN+rVV10's potential and Fermi level in the stack. The polarisation is the Berry phase of the crystal that repeats the middle, and the displacement field adds the electrons' response to the film's field, by PBEsol's optical permittivity. A layer's offset is null where it lacks a fifth or more of the bulk's anions. A contact is a pair within 1.2 times the sum of its covalent radii, and isn't a bond where anions lie between two metals.", "known_errors": "These ideal interfaces miss our marks against measured ones, which are rough, oxidised and full of defects. Our 52 barriers with HSE06's edges are a mean of 0.6 eV (28%) off, counting three that we couldn't calculate as wholly wrong, and their changes between electrodes 0.47 eV (94%), with 71% of signs right. In GaN the Fermi level always came out too near the valence band, by up to 1.2 eV. In our own tests, HSE06 in the whole stack differed from its edges alone by a mean of 0.15 eV, and by up to 0.7 (25%). An electrode twice as thick moved two stacks' barriers by up to 0.07 eV (3%), and Quantum ESPRESSO matched VASP's PBEsol barriers to a mean of 0.01 eV (under 1%). The barriers' changes on switching also miss our mark. Eight are a mean of 0.7 eV (130%) from measured ones, which is worse than guessing no change. SrRuO₃'s screening length on BaTiO₃ is 2.1 and 3.4 times two measured ones. An electrode twice as thick moved two stacks' changes by 0.05 eV (14 and 10%). Faces of nearly the same energy can have very different barriers, and the search can miss a lower one. Between HfO₂, Hf₀.₅Zr₀.₅O₂ and ZrO₂ on one electrode, beyond the usual shift between those films, 30% of the barriers differed by over 0.25 eV (14% of their mean), and the worst by 2.5 eV, which can reverse the change on switching. So such a difference may come from the face that was found, and not from the film or electrode.", "numerical_checks": "The relaxation took 6 DFT points, and left a largest force of 0.024 eV/Å. A single point with spin ended with moments of up to 0.71 µB, on Ir, and an energy 0.111 eV a cell lower. A finer k-mesh moves PBEsol's barriers by up to 0.006 eV (0.9% of its gap), and the voltage across the film from -0.594 to -0.586 V (by 1%). Spin moves r²SCAN+rVV10's barriers by up to 0.108 eV (9.1% of its gap), and the voltage across the film from -0.756 to -0.872 V (by 15%).", "doubts": ["Some of these results are doubtful; see the notes after them."], "the_film's_bulk": {"lattice": "stress-free", "atoms_in_its_cell": 4, "that_cell's_r²SCAN+rVV10_edges_A": [3.227, 3.227, 5.199], "angles_deg": [90.0, 90.0, 120.0], "gaps_eV": {"r²SCAN+rVV10": 1.19, "PBEsol": 0.71, "LDA": 0.76, "RPBE": 0.91, "HSE06": 2.55}, "the_polar_phase's_r²SCAN+rVV10_polarisation_across_the_film_uC_per_cm2": 85.2, "its_PBEsol_optical_permittivity": 4.97}, "the_electrodes": {"crystal": "rutile IrO₂", "face": "O-ended IrO₂(101)", "r²SCAN+rVV10_bulk_a_b_c_A": [4.493, 4.493, 3.176], "principal_strains_to_fit_the_film_percent": [1.6, -4.2], "atomic_planes": 12, "atoms_in_its_first_plane": {"O": 6}}, "on_switching": {"about": "The downward state is the upward one inverted. Each polarity has its own lowest interfaces, so these include any change in their bonding or registry, which a real electrode may not follow. The effective screening length is ε₀ times the barrier's change over the displacement field's, and is negative where that bonding outweighs the imperfect screening.", "either_electrode": {"electron_barrier_with_the_polarisation_pointing_away_less_towards_it_eV": {"r²SCAN+rVV10": 0.76, "PBEsol": 0.59, "LDA": 0.61, "RPBE": 0.64, "the_methods_agree_in_sign": "yes", "PBEsol_on_a_finer_k-mesh": 0.59, "r²SCAN+rVV10_with_spin": 0.87}, "r²SCAN+rVV10_effective_screening_length_A": 0.042}}, "polarised_upwards": {"outcome": "It stays polar, with 97% of the bulk's polarisation across its middle.", "between_the_outermost_cation_planes_A": 18.1, "barriers_at_the_bottom_and_top_eV": {"HSE06's edges on r²SCAN+rVV10's line-up": {"for_electrons": [1.19, 0.44], "for_holes": [1.37, 2.12]}, "r²SCAN+rVV10": {"for_electrons": [0.75, -0.01], "for_holes": [0.45, 1.2]}, "PBEsol": {"for_electrons": [0.28, -0.31], "for_holes": [0.44, 1.03]}, "LDA": {"for_electrons": [0.32, -0.29], "for_holes": [0.44, 1.05]}, "RPBE": {"for_electrons": [0.48, -0.16], "for_holes": [0.44, 1.08]}, "PBEsol_on_a_finer_k-mesh": {"for_electrons": [0.28, -0.31], "for_holes": [0.44, 1.02]}, "r²SCAN+rVV10_with_spin": {"for_electrons": [0.76, -0.12], "for_holes": [0.44, 1.31]}}, "upward_field_in_the_film_MV_per_cm": {"r²SCAN+rVV10": -4.2, "PBEsol": -3.3, "LDA": -3.4, "RPBE": -3.5}, "r²SCAN+rVV10_in_the_middle": {"upward_polarisation_of_its_structure_at_no_field_uC_per_cm2": 82.4, "upward_displacement_field_uC_per_cm2": 80.6, "strain_across_the_film_percent": -0.4}, "r²SCAN+rVV10_cation_planes_from_the_bottom": {"height_A": [0.0, 2.56, 5.14, 7.73, 10.32, 12.91, 15.5, 18.1], "cations'_offset_above_their_layer's_anions_A": [0.6, 0.61, 0.6, 0.6, 0.6, 0.6, 0.6, 0.61], "that_offset_in_the_bulk_A": [0.63, 0.63, 0.63, 0.63, 0.63, 0.63, 0.63, 0.63], "states_at_the_Fermi_level_per_eV_and_cation": [0.08, 0.03, 0.0015, 0.00024, 0.00024, 0.00099, 0.0067, 0.058], "cations'_mean_Bader_charge_e": [1.28, 1.27, 1.27, 1.27, 1.27, 1.27, 1.27, 1.24]}, "r²SCAN+rVV10_interfaces": {"bottom": {"outermost_cations_to_the_electrode's_first_plane_A": 1.98, "that_plane's_buckling_A": 0.1, "outermost_non-metals'_heights_beyond_those_cations_A": {"O": [-0.41, -0.4, 0.8, 0.84, 0.87, 0.9, 1.09, 1.1]}, "contacts_from_the_film_to_the_electrode": [{"pair": "Zn–O", "per_nm2": 5.5, "shortest_and_mean_A": [1.96, 1.99]}, {"pair": "O–Ir", "per_nm2": 8.3, "shortest_and_mean_A": [1.96, 2.01]}, {"pair": "Zn–Ir", "per_nm2": 5.5, "shortest_and_mean_A": [3.1, 3.11]}], "Bader_charge_of_the_electrode's_nearer_half_e_per_nm2": 0.96, "outermost_non-metals'_mean_Bader_charges_e": {"O": -1.1}, "search": "PET-MAD relaxed 192 structures, and DFT tried 4. In J/m² over the chosen one they had 0.00, 0.09, 0.13, 0.16 in r²SCAN+rVV10, roughly, and 0.00, 0.11, 0.14, 0.15 on PET-MAD."}, "top": {"outermost_cations_to_the_electrode's_first_plane_A": 1.77, "that_plane's_buckling_A": 0.05, "outermost_non-metals'_heights_beyond_those_cations_A": {"O": [-0.72, -0.72, -0.72, -0.71, -0.52, -0.51, -0.49, -0.48]}, "contacts_from_the_film_to_the_electrode": [{"pair": "Zn–O", "per_nm2": 8.3, "shortest_and_mean_A": [1.96, 2.02]}, {"pair": "Zn–Ir", "per_nm2": 5.5, "shortest_and_mean_A": [2.59, 2.74]}], "Bader_charge_of_the_electrode's_nearer_half_e_per_nm2": -2.99, "outermost_non-metals'_mean_Bader_charges_e": {"O": -1.25}, "search": "PET-MAD relaxed 192 structures, and DFT tried 4. In J/m² over the chosen one they had 0.11, 0.05, 0.00, 0.16 in r²SCAN+rVV10, roughly, and -0.05, -0.03, 0.00, 0.01 on PET-MAD."}}, "r²SCAN+rVV10_structure": {"formula": "O112Zn64Ir24", "cell_A": [[0.0, 5.59, 0.0], [-12.909, 0.0, 0.0], [-0.554, -1.288, 31.391]], "only_these_atoms_are_printed": "those from 0.7 Å inside the outermost cations' planes to 3.7 Å outside", "atoms_x_y_z_A": "O -7.44 2.41 -3.62; O -11.37 5.19 -3.62; O -7.10 5.21 -3.61; O -11.75 2.38 -3.61; O -2.75 5.17 -3.59; O -3.15 2.39 -3.56; Ir -12.65 3.95 -2.78; Ir -10.44 1.15 -2.76; Ir -1.84 1.16 -2.76; Ir -8.34 3.95 -2.74; Ir -4.08 3.95 -2.73; Ir -6.20 1.16 -2.73; O -9.58 2.70 -2.03; O -4.94 5.51 -2.01; O -0.63 5.50 -2.01; O -0.95 2.71 -1.99; O -5.27 2.68 -1.93; O -9.27 5.46 -1.93; O -7.28 1.19 -1.10; O -7.28 3.99 -1.09; O -12.01 4.03 -0.90; O -2.44 1.20 -0.87; O -11.22 1.05 -0.84; O -3.33 3.85 -0.80; Zn -12.85 0.08 -0.19; Zn -1.70 2.88 -0.18; Zn -9.93 5.34 -0.04; Zn -4.66 2.59 -0.01; Zn -6.65 5.36 0.09; Zn -7.91 2.55 0.09; Zn -3.42 5.50 0.11; Zn -11.16 2.68 0.12; O -5.08 0.79 0.40; O -9.49 3.55 0.41; O -6.40 0.05 17.58; O -4.90 2.85 17.58; O -9.77 5.55 17.61; O -1.53 2.75 17.61; Zn -8.12 0.96 17.94; Zn -3.17 3.76 17.94; Zn -12.82 3.81 18.02; Zn -11.38 1.02 18.03; Zn -4.74 0.94 18.13; Zn -6.56 3.74 18.13; Zn -9.71 3.65 18.29; Zn -1.58 0.85 18.30; O -12.30 1.33 19.84; O -11.91 4.12 19.84; O -3.31 4.12 19.86; O -7.99 1.32 19.86; O -3.81 1.33 19.89; O -7.50 4.12 19.89; Ir -8.87 2.89 20.63; Ir -2.44 0.11 20.63; Ir -0.25 2.86 20.73; Ir -11.06 0.07 20.74; Ir -4.54 2.91 20.78; Ir -6.77 0.11 20.78; O -1.15 4.50 21.50; O -10.16 1.70 21.50; O -1.60 1.68 21.53; O -9.72 4.47 21.54; O -5.87 1.71 21.60; O -5.42 4.52 21.60"}}, "notes_on_the_results": {"doubts": ["In this stack, spin moves r²SCAN+rVV10's barriers by up to 0.108 eV (9.1% of its gap), and the voltage across the film from -0.756 to -0.872 V (by 15%).", "In this stack, in r²SCAN+rVV10 a band edge at a face is within 0.3 eV of the Fermi level or past it, so carriers may spill into the film and screen it more than they would with the true gap."]}, "run_times": ["r²SCAN+rVV10 relaxation of the film's bulk crystal in VASP (4 atoms): 208 s on 32 vCPUs (AMD EPYC).", "r²SCAN+rVV10, PBEsol, LDA, RPBE, TASK band edges of the film's bulk crystal in VASP (4 atoms): 60 s on 32 vCPUs (AMD EPYC).", "HSE06 band edges of the film's bulk crystal in VASP (4 atoms): 144 s on 32 vCPUs (AMD EPYC).", "r²SCAN+rVV10 Berry phases and PBEsol optical permittivity of the film's bulk crystal in VASP (4 atoms): 251 s on 32 vCPUs (AMD EPYC).", "r²SCAN+rVV10 relaxation of an electrode's bulk crystal in VASP (6 atoms): 997 s on 16 vCPUs (AMD EPYC).", "search for an interface's structure with the learned potential PET-MAD, 2 runs (136 atoms): 503 to 844 s each on 32 vCPUs (AMD EPYC, Intel Xeon).", "first relaxation of a capacitor with the learned potential PET-MAD, 8 runs (168 to 200 atoms): 19 to 26 s each on 8 vCPUs (AMD EPYC, Intel Xeon).", "r²SCAN+rVV10 relaxation of a capacitor in VASP, with steps from PET-MAD, 8 runs (168 to 200 atoms): 2,416 to 4,956 s each on 32 vCPUs (AMD EPYC, Intel Xeon).", "r²SCAN+rVV10 single point of a capacitor in VASP, with Bader charges by critic2 (200 atoms): 1,925 s on 32 vCPUs (AMD EPYC).", "PBEsol, LDA, RPBE single points of a capacitor in VASP (200 atoms): 1,895 s on 32 vCPUs (AMD EPYC).", "PBEsol single point of a capacitor in VASP (200 atoms): 2,049 s on 32 vCPUs (AMD EPYC).", "r²SCAN+rVV10 single point of a capacitor with spin in VASP (200 atoms): 5,394 s on 32 vCPUs (Intel Xeon).", "r²SCAN+rVV10 band edges and Berry phase of a crystal that repeats the film's middle in VASP (4 atoms): 64 s on 32 vCPUs (AMD EPYC)."]}